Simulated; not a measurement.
{"formula": "ScPd2Zn", "space_group": "P4/mmm", "property": "relaxed structure and formation energy", "method": {"name": "r²SCAN", "program": "dft", "known_error": "On alloys and other crystals with few anions or none in our tests, it missed measured formation enthalpies by 0.05 eV per atom and volumes by 1.5% on average. Its competing phases and elements may have used any of our builds. Put on one zero, their energies agreed within 0.13 meV per atom in nine of ten, but about one magnetic run in fifty ended in another state."}, "notes": ["A learned potential took the relaxation's first steps, and DFT finished it. No distortion of lower symmetry was looked for, except any that an order of spins or orbitals brings, so the crystal may be unstable against one.", "The hull is built from a list of measured and predicted phases of these elements, in the same method. Most of those were relaxed by a learned potential and then loosely by DFT, which in a few left the potential's cell as it was.", "In our tests the cohesive energies of 22 transition metals missed by 0.4 eV per atom on average, and a compound carries its elements' errors in proportion.", "The states at the Fermi level are averaged over about 0.1 eV.", "The formation energy is relative to hcp Sc (ferromagnetic in r²SCAN, unlike the real metal; the moments lower that metal by about 40 meV per Sc atom), fcc Pd (ferromagnetic in r²SCAN, unlike the real metal; the moments lower that metal by about 10 meV per Pd atom) and hcp Zn."], "values": {"formation_energy_eV_per_atom": -0.785, "energy_above_hull_meV_per_atom": 25, "cohesive_energy_eV_per_atom": 4.21, "band_gap_eV": 0.0, "states_at_fermi_level_per_eV_per_atom": 0.29, "unenhanced_sommerfeld_coefficient_mJ_per_K2_per_mol_of_atoms": 0.68, "density_g_per_cm3": 8.47, "volume_Å3_per_atom": 15.84, "magnetic_order": "none", "dimensions_of_bonding": 3, "is_polar": false, "nearest_neighbours_Å": {"Pd–Zn": 2.71, "Sc–Pd": 2.79}, "neighbours": {"Sc": "8 Pd at 2.79 Å, 2 Zn at 2.91 Å and 4 Sc at 3.30 Å", "Pd": "4 Zn at 2.71 Å, 2 Pd at 2.75 and 3.07 Å and 4 Sc at 2.79 Å", "Zn": "8 Pd at 2.71 Å and 2 Sc at 2.91 Å"}, "shortest_distances_of_other_pairs_Å": {"Zn–Zn": 3.3}, "lowest_mixture_of_other_formulas": [{"formula": "Sc2Pd5Zn", "space_group": "Pbam", "share_of_atoms": 0.5, "formation_energy_eV_per_atom": -0.894, "structure_is_by_analogy": true}, {"formula": "ScPdZn", "space_group": "Cmcm", "share_of_atoms": 0.375, "formation_energy_eV_per_atom": -0.739, "structure_is_from": "the Materials Project"}, {"formula": "PdZn", "space_group": "P4/mmm", "share_of_atoms": 0.125, "formation_energy_eV_per_atom": -0.596, "structure_is_from": "the Materials Project"}], "energy_above_that_mixture_meV_per_atom": 14}, "structure": {"cell": {"a": 3.298, "c": 5.824}, "sites": [["Sc", "1a", 0, 0, 0], ["Pd", "2h", 0.5, 0.5, 0.2637], ["Zn", "1b", 0, 0, 0.5]], "relaxed_in": "r²SCAN", "before_relaxation": {"source": "a calculated one from the Open Quantum Materials Database", "space_group": "P4/mmm", "cell": {"a": 3.335, "c": 5.853}, "sites": [["Sc", "1a", 0, 0, 0], ["Pd", "2h", 0.5, 0.5, 0.2618], ["Zn", "1b", 0, 0, 0.5]]}}, "notes_on_the_results": {"notes": ["The crystal lies 25 meV per atom above another structure of this formula, one from OQMD in space group I4/mmm. That structure has a formation energy of −0.810 eV per atom and 15.6 Å³ per atom, and is listed with 4 atoms in its primitive cell. On its own mesh of k-points, that structure's gap is zero in r²SCAN.", "No lower state came from starting with parallel or opposed spins."]}, "run_times": {"relaxation_and_ground_state": ["The learned potential PET-MAD, first guess at the structure, which DFT may not use (4 atoms): 9 s on 4 vCPUs (AMD EPYC).", "r²SCAN single point, 10 runs: from 5 s (4 atoms, 486 k-points, light settings) to 16 s (8 atoms, 256 k-points, spin-polarised, light settings) on 4 vCPUs (Intel Xeon), summing to 91 s.", "r²SCAN relaxation (4 atoms, 576 k-points, 6 steps): 10 s on 4 vCPUs (Intel Xeon).", "r²SCAN relaxation (4 atoms, 3,136 k-points, 4 steps): 9 s on 16 vCPUs (Intel Xeon).", "r²SCAN single point with band energies (4 atoms, 720 k-points, bands at 306 k-points): 10 s on 4 vCPUs (Intel Xeon).", "Together these used 10 vCPU-minutes."]}}